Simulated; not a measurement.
{"formula": "C6H16F4N2Si", "space_group": "P2_1", "property": "band gap under pressure", "method": {"name": "r²SCAN+rVV10, from cells of slightly less and more volume with the shape and atoms relaxed, at 0 K", "program": "dft", "known_error": "In our tests of r²SCAN on nine mostly stiff crystals without moments, the gap's dE/d ln V was on average 1.0 eV from the measured one and its dE/dP 7 meV per GPa, though a soft crystal's error per GPa can be many times that."}, "notes": ["Its molecules, chains or layers are only weakly bound to one another, so the modulus, and any slope per GPa, is rough.", "The remaining notes are on the crystal's structure and ground state.", "In a crystal of molecules, the gap in r²SCAN+rVV10 was typically 35 to 45% narrower than by G₀W₀ in our tests."], "structure": {"cell": {"a": 6.218, "b": 10.468, "c": 7.549, "beta": 112.62}, "sites": [["N", "2a", 0.1997, 0, 0.1039], ["N", "2a", 0.2629, 0.1415, 0.4304], ["H", "2a", 0.0212, 0.3791, 0.8157], ["H", "2a", 0.0271, 0.0127, 0.4795], ["H", "2a", 0.0432, 0.0895, 0.8343], ["H", "2a", 0.0357, 0.2986, 0.3251], ["H", "2a", 0.0877, 0.6003, 0.7344], ["H", "2a", 0.1094, 0.4531, 0.1307], ["H", "2a", 0.1202, 0.6011, 0.0195], ["H", "2a", 0.0923, 0.2562, 0.5659], ["H", "2a", 0.2068, 0.8165, 0.9905], ["H", "2a", 0.2728, 0.8863, 0.3495], ["H", "2a", 0.31, 0.3365, 0.5079], ["H", "2a", 0.3578, 0.9359, 0.9164], ["H", "2a", 0.3582, 0.1155, 0.7288], ["H", "2a", 0.4097, 0.657, 0.3419], ["H", "2a", 0.4822, 0.8732, 0.1518], ["H", "2a", 0.4756, -0.0004, 0.618], ["Si", "2a", 0.415, 0.1489, 0.2334], ["C", "2a", 0.0112, 0.5385, 0.0642], ["C", "2a", 0.0661, 0.0492, 0.3596], ["C", "2a", 0.1274, 0.9426, 0.2531], ["C", "2a", 0.1697, 0.2669, 0.4588], ["C", "2a", 0.3201, 0.8997, 0.0363], ["C", "2a", 0.4329, 0.0999, 0.6213], ["F", "2a", 0.2026, 0.2479, 0.1082], ["F", "2a", 0.4036, 0.5369, 0.6372], ["F", "2a", 0.4158, 0.766, 0.6409], ["F", "2a", 0.478, 0.6449, 0.9358]], "relaxed_in": "r²SCAN+rVV10", "starting_structure": "a measured one from the Crystallography Open Database"}, "values": {"gap_slope_with_pressure_meV_per_GPa": 188, "gap_slope_with_log_volume_eV": -2.82, "least_direct_gap_slope_with_log_volume_eV": -3.34, "hydrostatic_bulk_modulus_GPa": 15.0}, "ground_state": {"method": "r²SCAN+rVV10", "program": "dft", "energy_above_hull_meV_per_atom": 116, "band_gap_eV": 7.13, "magnetic_order": "none"}, "notes_on_the_results": {"notes": ["With 2% less and more volume (steps of 0.02 in ln V), and the shape and atoms relaxed, the pressure changes by +0.33 and −0.27 GPa, which is a bulk modulus of 15.0 GPa. Each 1% of volume changes a by 0.29%, b by 0.32% and c by 0.42%, and the angles too.", "The r²SCAN+rVV10 gap changes by +57 meV when squeezed and by −56 meV when stretched, so dE/d ln V is −2.82 eV and dE/dP is 187.5 meV per GPa.", "The least direct gap changes by +68 meV when squeezed and by −66 meV when stretched, so its dE/d ln V is −3.34 eV and its dE/dP is 222.4 meV per GPa.", "The remaining notes are on the crystal's structure and ground state.", "Its volume ends 5% smaller than in the measured structure from which it began. The calculation leaves out thermal and zero-point expansion."]}, "run_times": {"this_property": ["r²SCAN+rVV10 relaxation in a fixed cell, 9 runs (58 atoms, 90 k-points): from 41 s (1 step) to 2.3 min (6 steps) on 16 vCPUs (Intel Xeon), summing to 12 min.", "r²SCAN+rVV10 single point with band energies, 3 runs (58 atoms, 24 k-points, bands at 30 k-points): 18 to 41 s each on 16 vCPUs (Intel Xeon), summing to 83 s.", "Together these used 3.5 vCPU-hours."]}}